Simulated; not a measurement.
{"material": "amorphous C₆₂Si₃₈ at 2.324 g/cm³", "family": "covalent amorphous films", "design": {"base": "C", "second": "Si", "second_percent": 38, "third": null, "third_percent": 0, "fourth": null, "fourth_percent": 0, "packing": 86}, "nominal_atomic_percent": {"C": 62.0, "Si": 38.0}, "method": "One cell of this glass, which learned potentials quenched from the melt and DFT then relaxed. One cell's values scatter about the glass's. Springs hindered gas molecules from forming while it was hot, and where there is Si they also hinder any O from bonding to C or H. The density is an input. So fast a quench leaves far more dangling bonds than a real film has, and the composition may really crystallise or unmix. VASP then calculated the cells in r²SCAN+rVV10 at one k-point, without spin. A cell counts as relaxed if no force is over 0.15 eV/Å. A learned potential proposes how the ions follow a strain or a field, and directions in which it slides are pinned. That can leave one cell's modulus a fifth too high. The moduli are Voigt's averages, an upper bound. Neighbours are counted within 0.4 Å of the sum of their covalent radii but not across four-membered rings, and their means are over the atoms other than hydrogen. The mean bond length averages each kind of bond's median, and leaves out bonds to hydrogen. The formation energy is from the elements' crystals and molecules, whose runs had their own cutoff and k-meshes, with no correction. The electrons' responses are plain r²SCAN's. The spectrum is of independent electrons on a finer mesh, with the empty bands raised by HSE06's shift. The index is at 633 nm, from ε∞ in a finite field, with that spectrum's dispersion. A defect's absorption can pull a cell's index below √ε∞.", "check_against_measurements": {"summary": "Against measurements on deposited films, at their measured densities, this method's mean error, and its root-mean-square error in a change, were: Young's modulus 15% high and 31% (9 cases, and 4 with no value); index 31% high and 76% (10 cases, and 7 with no value); dielectric constant κ 4% low and 23% (13 cases, and 1 with no value). Over amorphous materials of all sorts, they were 1% high and 2% for 50 bond lengths, and 1% high and 13% for 53 coordination numbers. The index did no better than predicting no change. No formation energy or thermal conductivity was compared.", "properties": {"Young's modulus": {"bar": "missed, with an error in a change of 31%, against a bar of 22% and 143% for predicting no change", "least_change_taken_as_resolved": "37%"}, "dielectric constant κ": {"bar": "missed, with an error in a change of 23%, against a bar of 15% and 40% for predicting no change", "least_change_taken_as_resolved": "27%"}, "mean bond length": {"bar": "missed, with an error in a change of 2.7% among films, against a bar of 2% and 22% for predicting no change", "least_change_taken_as_resolved": "4%"}, "mean coordination number": {"bar": "missed, with an error in a change of 13% (15% among films), against a bar of 10% and 69% for predicting no change", "least_change_taken_as_resolved": "17%"}}, "failed": {"refractive index": "an error in a change of 76%, against a bar of 3.5% and 18% for predicting no change"}}, "atoms_in_the_cell": {"C": 62, "Si": 38}, "density_g_per_cm3": 2.324, "youngs_modulus_gpa": 181.068, "mean_coordination": 3.56, "mean_bond_length_angstrom": 1.841, "formation_energy_ev_per_atom": 0.457, "pressure_gpa": -6.928, "bulk_modulus_gpa": 102.344, "shear_modulus_gpa": 75.123, "hse06_gap_between_levels_at_gamma_ev": 0.508, "failures": ["It gave no response to a field. Its gap in r²SCAN is under 0.25 eV, which is too narrow for a finite field."], "structure_from_the_learned_potential": {"cubic_cell_side_angstrom": 10.899, "positions_angstrom": {"C": [[7.38, 4.671, 10.478], [4.003, 1.928, 2.763], [6.77, 10.831, 5.139], [2.937, 8.912, 7.104], [1.61, 0.966, 1.695], [2.875, 2.024, 4.988], [3.358, 5.426, 8.944], [10.814, 10.594, 3.62], [10.628, 2.666, 5.491], [0.163, 0.28, 10.744], [9.315, 9.646, 1.907], [0.913, 8.254, 5.387], [7.878, 6.523, 7.619], [7.986, 7.904, 10.47], [2.963, 6.223, 1.076], [4.392, 5.556, 3.677], [7.089, 9.454, 7.997], [5.883, 1.409, 7.114], [7.683, 0.682, 1.306], [3.254, 1.248, 7.915], [9.783, 10.736, 10.157], [1.844, 1.015, 7.475], [9.199, 5.678, 1.844], [6.151, 1.03, 5.623], [2.041, 6.382, 1.985], [5.959, 7.107, 1.278], [10.134, 5.76, 5.052], [0.569, 4.635, 7.68], [3.89, 9.109, 8.056], [0.923, 0.555, 8.426], [3.525, 1.106, 9.324], [1.729, 1.188, 3.079], [4.096, 2.001, 5.648], [10.51, 10.544, 2.231], [3.341, 5.451, 4.48], [5.384, 2.093, 4.824], [4.605, 4.805, 9.115], [0.42, 0.308, 1.252], [10.048, 8.716, 8.428], [7.505, 6.306, 4.432], [1.189, 0.664, 9.829], [9.47, 8.395, 2.85], [10.818, 7.769, 0.22], [4.328, 1.566, 6.974], [8.055, 10.529, 2.103], [8.244, 3.56, 7.517], [0.725, 7.442, 10.024], [5.248, 1.84, 3.343], [0.913, 0.552, 4.062], [3.881, 1.876, 1.316], [5.652, 4.697, 8.049], [1.059, 6.551, 2.817], [8.945, 0.456, 7.126], [4.999, 9.697, 0.12], [2.475, 1.087, 10.27], [5.165, 2.18, 0.566], [6.27, 3.456, 5.097], [2.324, 5.46, 5.368], [8.779, 8.593, 5.525], [2.676, 1.357, 0.789], [0.352, 8.073, 8.743], [2.857, 1.863, 3.601]], "Si": [[7.514, 4.908, 8.563], [10.128, 10.606, 8.279], [9.798, 2.706, 3.747], [8.891, 3.406, 10.603], [10.434, 7.086, 1.901], [0.091, 4.403, 5.972], [8.346, 1.051, 10.459], [5.131, 0.643, 10.203], [6.504, 3.256, 6.988], [9.391, 2.2, 6.937], [6.49, 1.973, 1.975], [5.207, 8.921, 1.898], [8.691, 6.736, 5.934], [5.552, 8.423, 7.909], [10.226, 3.606, 8.54], [2.131, 5.564, 7.408], [2.552, 9.285, 5.338], [4.675, 5.781, 1.696], [10.136, 4.007, 1.612], [8.299, 8.086, 8.619], [9.438, 9.029, 0.096], [5.452, 4.148, 10.852], [0.921, 6.559, 4.64], [7.931, 10.019, 6.36], [6.813, 0.403, 8.563], [8.846, 5.275, 3.636], [1.415, 7.894, 7.212], [6.774, 10.029, 3.418], [3.88, 8.628, 9.824], [5.935, 6.286, 7.022], [6.142, 8.186, 10.617], [10.29, 9.024, 4.509], [7.595, 3.221, 3.727], [2.546, 6.639, 10.205], [7.732, 6.263, 0.662], [5.918, 5.383, 4.803], [1.278, 1.47, 5.694], [7.896, 8.071, 3.891]]}}, "structure_relaxed_by_dft": {"cubic_cell_side_angstrom": 10.899, "positions_angstrom": {"C": [[7.345, 4.671, 10.491], [4.003, 1.955, 2.732], [6.739, 10.793, 5.103], [3.024, 8.927, 6.986], [1.616, 0.955, 1.675], [2.884, 2.025, 4.961], [3.351, 5.46, 8.95], [10.792, 10.606, 3.605], [10.654, 2.622, 5.53], [0.167, 0.266, 10.721], [9.308, 9.652, 1.889], [0.935, 8.284, 5.35], [7.877, 6.497, 7.635], [7.911, 7.926, 10.501], [2.937, 6.184, 1.073], [4.292, 5.484, 3.751], [7.097, 9.41, 7.989], [5.894, 1.406, 7.079], [7.744, 0.719, 1.328], [3.266, 1.248, 7.899], [9.785, 10.711, 10.139], [1.861, 1.004, 7.455], [9.201, 5.668, 1.823], [6.148, 1.013, 5.586], [2.015, 6.4, 1.977], [5.887, 7.073, 1.29], [10.139, 5.71, 5.032], [0.572, 4.633, 7.677], [3.927, 9.119, 7.997], [0.926, 0.55, 8.399], [3.538, 1.13, 9.303], [1.732, 1.186, 3.059], [4.103, 2.008, 5.631], [10.508, 10.539, 2.212], [3.213, 5.315, 4.491], [5.386, 2.099, 4.806], [4.579, 4.807, 9.127], [0.433, 0.283, 1.237], [10.077, 8.7, 8.44], [7.488, 6.282, 4.408], [1.188, 0.664, 9.807], [9.464, 8.395, 2.831], [10.778, 7.751, 0.179], [4.336, 1.56, 6.95], [8.059, 10.536, 2.111], [8.25, 3.563, 7.521], [0.724, 7.442, 10.011], [5.251, 1.881, 3.327], [0.921, 0.539, 4.045], [3.882, 1.903, 1.296], [5.636, 4.652, 8.053], [1.048, 6.618, 2.804], [8.791, 0.472, 7.24], [4.943, 9.755, 0.123], [2.48, 1.097, 10.246], [5.197, 2.193, 0.538], [6.279, 3.457, 5.089], [2.11, 5.31, 5.313], [8.787, 8.558, 5.522], [2.682, 1.371, 0.761], [0.421, 8.12, 8.742], [2.856, 1.88, 3.578]], "Si": [[7.508, 4.873, 8.586], [10.115, 10.591, 8.274], [9.844, 2.624, 3.786], [8.916, 3.455, 10.609], [10.408, 7.086, 1.875], [0.327, 4.381, 5.896], [8.411, 1.099, 10.499], [5.177, 0.672, 10.184], [6.513, 3.252, 6.988], [9.389, 2.208, 6.963], [6.525, 2.003, 1.98], [4.964, 8.987, 2.003], [8.697, 6.683, 5.93], [5.574, 8.356, 8.013], [10.182, 3.658, 8.541], [2.064, 5.644, 7.497], [2.61, 9.292, 5.207], [4.628, 5.734, 1.704], [10.312, 4.064, 1.524], [8.295, 8.062, 8.651], [9.39, 9.023, 0.085], [5.449, 4.134, 10.871], [0.861, 6.598, 4.608], [7.892, 9.962, 6.34], [6.96, 0.409, 8.442], [8.858, 5.27, 3.624], [1.447, 8.001, 7.18], [6.713, 9.993, 3.371], [3.822, 8.719, 9.809], [5.93, 6.256, 7.068], [6.077, 8.224, 10.696], [10.279, 9.023, 4.49], [7.656, 3.184, 3.781], [2.543, 6.67, 10.241], [7.675, 6.264, 0.691], [5.89, 5.377, 4.843], [1.304, 1.439, 5.684], [7.881, 8.058, 3.879]]}}, "run_times": ["melt and quenches on learned NEPs in LAMMPS, and an anneal on PET-MAD-S 1.6, 6 runs (100 atoms): 4,830 to 4,918 s each on 4 vCPUs (AMD EPYC).", "r²SCAN+rVV10 relaxation in VASP, 5 runs (100 atoms): 391 to 932 s each on 16 vCPUs (AMD EPYC, Intel Xeon).", "a step, with no result, 3 runs: 39 to 125 s each on 16 vCPUs (AMD EPYC, Intel Xeon).", "r²SCAN+rVV10 elastic constants in VASP, 5 runs (100 atoms): 705 to 1,085 s each on 16 vCPUs (AMD EPYC, Intel Xeon).", "HSE06 levels in VASP, 3 runs (100 atoms): 65 to 105 s each on 16 vCPUs (AMD EPYC, Intel Xeon).", "r²SCAN optical spectrum in VASP, 3 runs (100 atoms): 368 to 696 s each on 16 vCPUs (AMD EPYC, Intel Xeon)."]}